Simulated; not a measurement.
{"material": "amorphous SiO₂/largely crystalline HfO₂ with an oxide layer of 75% Pr and 25% Gd", "family": "dipole layers between amorphous silica and largely crystalline hafnia", "design": {"dopant": "Pr", "codopant": "Gd", "share": 25}, "added_cations_1e14_per_cm2": {"Gd": 1.81, "Pr": 5.44}, "method": "Learned potentials made this structure. NEP89 quenched the two films, and PET-MAD relaxed them, and then, with every mass set to 25 u, melted the middle of the stack at 5000 K, held it at 3200 K for 4.5 ps, cooled it to 1400 K in 9 ps and then to 100 K, and relaxed it. r²SCAN in VASP at 420 eV (PAW, Γ point, dipole correction) then relaxed it for up to 12 steps, towards 0.12 eV/Å. Atoms tagged 0 stayed where the potentials put them, and those tagged 2 moved as one body. A threshold shift is the vacuum step of a blank, which is the same stack with a layer of HfO₂, less this stack's. The learned potential is poor for open 4f shells, so it melted Y in place of Gd, and only the DFT relaxation tells the two apart. There Gd is trivalent, with its 4f electrons held in the core, so their levels are left out of the gap. The learned potential is poor for open 4f shells, so it melted La in place of Pr, and only the DFT relaxation tells the two apart. There Pr is trivalent, with its 4f electrons held in the core, so their levels are left out of the gap. Our DFT code has no PAW file of Eu, Gd or Yb with 4f in the core, so VASP calculated these cells. The undoped ones are our DFT code's.", "check_against_measurements": "This method missed its check: for six elements, differences between mean shifts were 0.32 V off, where 0.25 was allowed and predicting no change gives 0.44. That supports a large change's direction, and not its size. The other quantities are unchecked. Measured with Gd alone, in other stacks: about −0.35 V from a cap of unknown dose, though +0.11 V without the gate's silicon overlayer (Caraveo-Frescas et al., Applied Physics Letters, 2012). No measured shift was compared for Pr.", "limits": "There is no silicon channel, gate metal or fixed charge, and the layer was put at the interface by hand. The potentials have no explicit long-range electrostatics. PET-MAD's energies favour large dipoles more than r²SCAN's do, so it probably exaggerates differences between layers. The slab's free faces can set its gap. The melt's height is fixed by an assumed volume for each oxide, which the added thickness mostly repeats.", "note": "This is one small glass. Its step scatters from glass to glass by 0.6 to 1.2 V, depending on the layer, so only the mean of many is a prediction. A state's shares are of its weight inside VASP's PAW spheres, and another division would give other shares.", "caution": "Some of these results are doubtful; see the notes after them.", "zero_of_the_shifts": "The blank only adds HfO₂ to HfO₂, which should shift nothing, yet its vacuum step lies 0.26 ± 0.05 V from that of the stack with no layer, for an unknown cause. So the zero of these shifts is unsure by about that much, and those from the blank were mostly more negative than the measured ones.", "threshold_shift_of_all_cells_V": {"mean": -0.551, "standard_error": 0.065, "cells": 128, "mean_from_the_stack_with_no_layer": -0.287}, "r2SCAN": {"vacuum_step_hafnia_less_silica_eV": -0.629, "slab_gap_eV": 4.327, "highest_filled_state_shares": {"Si": 0.0, "O": 0.95, "Hf": 0.05, "Pr": 0.0, "Gd": 0.0}, "lowest_empty_state_shares": {"Si": 0.05, "O": 0.3, "Hf": 0.08, "Pr": 0.51, "Gd": 0.06}, "threshold_shift_V": -0.222, "largest_force_left_eV_per_angstrom": 0.271, "dopants": {"Gd": {"effective_coordination_number": 5.72, "oxygen_bond_angstrom": 2.318, "share_of_its_oxygens_on_Si": 0.18, "share_of_its_oxygens_on_Hf": 0.73}, "Pr": {"effective_coordination_number": 5.38, "oxygen_bond_angstrom": 2.41, "share_of_its_oxygens_on_Si": 0.42, "share_of_its_oxygens_on_Hf": 0.62}}, "Si_O_Si_bridges": 43, "oxygens_on_one_Si": 10, "O_O_bonds": 0}, "structure_from_the_learned_potentials": {"cell_angstrom": [10.5, 10.5, 29.0], "elements": "Si O Si O O O O O O Si O O O O Si Si O Si O Si O O O O Si O Si Si O O Si O O Si Si Si O O O Si O Si O O O Si Si Si Si O O O O O O O O O O O Si Si O O Si O O Si O O O O O O O Hf Hf O O Hf O O O Hf O O Hf O Hf O O Hf O Hf O O Hf Hf O O Hf O O Hf O O O O Hf Hf Hf O O O O O Hf O Hf O O O O O O O O Hf Hf O O O Hf Hf Hf O O O O O O Hf Hf O Pr Pr Pr Pr O Pr O O Gd O Gd O O O O O O O Pr O", "tags": "00010100001101010001111001111001111101100101001000011001000111011110001111212111112121212121211111221211212122221112212222211211122122121222122211111111111111111111", "positions_angstrom": [[9.522, 5.212, 6.445], [1.116, 10.161, 7.655], [8.882, 2.516, 6.438], [8.101, 8.396, 13.037], [2.77, 6.05, 5.612], [1.036, 4.021, 12.739], [8.828, 3.955, 5.661], [6.67, 3.954, 9.011], [2.35, 8.626, 5.73], [1.227, 9.735, 6.066], [2.648, 7.586, 12.108], [0.058, 7.909, 12.555], [7.623, 1.512, 6.171], [4.626, 8.27, 10.194], [9.323, 7.994, 6.385], [3.415, 4.443, 9.211], [2.025, 3.406, 5.35], [4.542, 7.228, 8.896], [2.175, 1.933, 7.401], [2.587, 0.521, 11.249], [8.462, 1.11, 10.629], [2.294, 4.296, 10.397], [2.27, 1.984, 11.786], [5.944, 7.46, 8.077], [6.15, 8.318, 6.697], [3.999, 10.456, 11.733], [1.294, 8.287, 11.581], [9.97, 7.979, 9.506], [2.755, 0.563, 9.638], [8.635, 5.38, 7.812], [1.447, 2.0, 5.943], [9.698, 9.512, 9.873], [6.191, 2.101, 10.935], [9.022, 7.346, 12.229], [0.773, 3.657, 14.357], [2.417, 3.627, 11.91], [1.71, 0.561, 5.223], [4.274, 3.101, 9.46], [6.436, 9.903, 11.291], [3.375, 7.465, 6.181], [9.518, 6.581, 5.602], [7.104, 0.864, 11.563], [7.717, 8.217, 6.277], [4.322, 5.759, 9.508], [3.365, 7.484, 7.806], [2.111, 4.739, 6.326], [3.34, 7.943, 13.561], [8.258, 4.146, 8.788], [6.875, 0.624, 7.337], [3.033, 4.495, 7.622], [9.944, 7.774, 7.891], [7.488, 1.202, 13.083], [1.198, 2.093, 14.552], [5.924, 9.937, 6.789], [8.842, 2.826, 8.036], [0.168, 1.286, 9.209], [4.935, 7.755, 5.726], [0.576, 4.932, 6.825], [10.242, 9.147, 5.696], [0.998, 7.753, 10.076], [9.238, 0.439, 9.347], [5.804, 2.659, 9.449], [5.98, 1.523, 8.329], [9.662, 3.772, 14.462], [4.988, 9.197, 11.484], [8.957, 4.259, 10.203], [8.971, 7.221, 10.565], [1.67, 0.915, 8.553], [10.326, 1.927, 6.066], [8.086, 10.448, 8.182], [3.71, 4.007, 12.764], [3.623, 6.681, 14.512], [6.762, 9.099, 17.726], [8.626, 10.374, 15.948], [1.565, 4.602, 23.773], [1.565, 10.29, 18.349], [8.57, 6.048, 22.243], [10.274, 1.058, 18.143], [10.471, 6.322, 18.1], [10.326, 7.741, 19.599], [5.026, 3.79, 15.958], [1.556, 1.055, 20.049], [6.814, 2.212, 21.767], [10.286, 2.377, 19.642], [1.559, 2.159, 23.71], [7.048, 3.991, 13.909], [3.314, 3.455, 23.349], [1.584, 6.308, 20.156], [6.815, 3.462, 23.353], [1.604, 3.547, 20.1], [5.068, 9.853, 23.769], [3.364, 2.467, 19.665], [10.312, 7.454, 21.752], [3.364, 7.709, 19.581], [8.576, 1.029, 20.102], [10.426, 9.029, 17.879], [8.634, 10.254, 18.071], [5.062, 10.296, 18.148], [6.818, 10.182, 21.956], [8.571, 9.86, 23.767], [6.835, 2.261, 19.703], [3.318, 4.926, 21.957], [3.007, 6.378, 17.947], [6.805, 7.659, 19.545], [10.315, 10.181, 21.946], [8.362, 3.581, 19.585], [3.313, 2.205, 21.761], [3.334, 1.147, 18.169], [5.068, 0.796, 22.247], [10.318, 8.708, 23.335], [1.566, 0.793, 22.235], [10.307, 2.208, 21.756], [1.582, 8.806, 19.826], [5.171, 0.618, 16.16], [8.66, 6.321, 20.079], [8.566, 2.166, 23.719], [5.068, 6.044, 22.246], [6.653, 6.565, 14.968], [3.32, 8.707, 23.339], [6.828, 7.46, 21.761], [3.322, 7.453, 21.757], [3.32, 10.178, 21.949], [5.062, 4.605, 23.777], [5.135, 8.822, 19.708], [7.049, 1.27, 17.974], [1.568, 7.412, 23.705], [5.109, 0.994, 20.029], [1.544, 4.941, 18.671], [8.725, 5.104, 18.325], [8.578, 7.416, 23.718], [6.817, 4.932, 21.964], [6.916, 6.206, 18.149], [8.566, 0.8, 22.241], [1.567, 6.039, 22.239], [8.349, 5.482, 14.895], [5.061, 2.162, 23.723], [1.598, 4.585, 15.396], [5.073, 7.412, 23.716], [8.568, 4.61, 23.774], [10.317, 4.926, 21.953], [4.964, 6.314, 20.003], [6.823, 8.71, 23.345], [10.314, 3.456, 23.345], [1.569, 9.853, 23.76], [0.309, 10.402, 14.765], [3.169, 2.144, 16.052], [1.412, 6.919, 15.879], [6.987, 8.836, 14.94], [1.682, 0.2, 16.347], [7.007, 2.24, 15.634], [3.356, 9.121, 17.99], [3.04, 3.721, 17.994], [4.937, 5.097, 17.957], [4.857, 8.473, 12.994], [5.088, 5.013, 14.151], [8.544, 8.82, 19.594], [9.694, 6.859, 15.395], [8.014, 4.323, 16.593], [10.424, 3.822, 18.186], [1.445, 9.941, 11.703], [8.776, 5.853, 12.816], [2.233, 8.81, 14.374], [8.73, 3.493, 12.219], [5.232, 3.478, 19.376]]}, "structure_after_r2SCAN": {"cell_angstrom": [10.5, 10.5, 29.0], "elements": "Si O Si O O O O O O Si O O O O Si Si O Si O Si O O O O Si O Si Si O O Si O O Si Si Si O O O Si O Si O O O Si Si Si Si O O O O O O O O O O O Si Si O O Si O O Si O O O O O O O Hf Hf O O Hf O O O Hf O O Hf O Hf O O Hf O Hf O O Hf Hf O O Hf O O Hf O O O O Hf Hf Hf O O O O O Hf O Hf O O O O O O O O Hf Hf O O O Hf Hf Hf O O O O O O Hf Hf O Pr Pr Pr Pr O Pr O O Gd O Gd O O O O O O O Pr O", "tags": "00010100001101010001111001111001111101100101001000011001000111011110001111212111112121212121211111221211212122221112212222211211122122121222122211111111111111111111", "positions_angstrom": [[9.522, 5.212, 6.445], [1.116, 10.161, 7.655], [8.882, 2.516, 6.438], [8.19, 8.063, 12.908], [2.77, 6.05, 5.612], [1.243, 3.911, 12.779], [8.828, 3.955, 5.661], [6.67, 3.954, 9.011], [2.35, 8.626, 5.73], [1.227, 9.735, 6.066], [2.82, 7.37, 11.811], [0.238, 7.76, 12.487], [7.623, 1.512, 6.171], [4.651, 8.346, 10.098], [9.323, 7.994, 6.385], [3.423, 4.435, 9.2], [2.025, 3.406, 5.35], [4.542, 7.228, 8.896], [2.175, 1.933, 7.401], [2.662, 0.416, 11.165], [8.516, 1.18, 10.53], [2.266, 4.248, 10.346], [2.14, 1.863, 11.586], [5.944, 7.46, 8.077], [6.15, 8.318, 6.697], [4.104, 10.47, 11.709], [1.448, 8.147, 11.487], [10.026, 7.966, 9.487], [2.801, 0.428, 9.552], [8.635, 5.38, 7.812], [1.447, 2.0, 5.943], [9.691, 9.489, 9.881], [6.21, 2.066, 10.928], [9.225, 7.112, 12.164], [1.081, 3.383, 14.394], [2.491, 3.467, 11.794], [1.71, 0.561, 5.223], [4.286, 3.098, 9.458], [6.54, 9.908, 11.182], [3.375, 7.465, 6.181], [9.518, 6.581, 5.602], [7.197, 0.865, 11.479], [7.717, 8.217, 6.277], [4.314, 5.763, 9.523], [3.365, 7.484, 7.806], [2.111, 4.739, 6.326], [3.562, 7.608, 13.264], [8.258, 4.146, 8.788], [6.875, 0.624, 7.337], [3.033, 4.495, 7.622], [9.944, 7.774, 7.891], [7.74, 1.071, 12.958], [1.655, 1.862, 14.409], [5.924, 9.937, 6.789], [8.842, 2.826, 8.036], [0.193, 1.282, 9.218], [4.935, 7.755, 5.726], [0.576, 4.932, 6.825], [10.242, 9.147, 5.696], [1.084, 7.78, 9.954], [9.267, 0.412, 9.306], [5.818, 2.654, 9.458], [5.98, 1.523, 8.329], [9.958, 3.356, 14.472], [5.1, 9.207, 11.394], [8.986, 4.273, 10.174], [9.125, 7.088, 10.508], [1.67, 0.915, 8.553], [10.326, 1.927, 6.066], [8.086, 10.448, 8.182], [3.906, 3.627, 12.486], [3.873, 6.268, 14.064], [7.47, 8.695, 17.331], [9.161, 10.021, 15.539], [2.324, 4.159, 23.195], [2.338, 9.845, 17.847], [9.33, 5.604, 21.665], [11.0, 0.606, 17.592], [11.196, 5.89, 17.651], [11.08, 7.31, 19.083], [5.57, 3.253, 15.356], [2.29, 0.628, 19.494], [7.573, 1.769, 21.189], [11.033, 1.96, 19.076], [2.318, 1.716, 23.132], [7.5, 3.756, 13.486], [4.073, 3.012, 22.771], [2.368, 5.828, 19.578], [7.574, 3.018, 22.775], [2.332, 3.113, 19.471], [5.828, 9.41, 23.191], [4.112, 2.09, 19.11], [11.071, 7.011, 21.174], [4.087, 7.215, 19.024], [9.31, 0.606, 19.523], [11.224, 8.567, 17.255], [9.324, 9.89, 17.639], [5.763, 9.889, 17.767], [7.578, 9.738, 21.378], [9.33, 9.416, 23.189], [7.57, 1.919, 19.162], [4.078, 4.482, 21.379], [3.726, 5.953, 17.383], [7.532, 7.292, 19.053], [11.074, 9.738, 21.368], [9.12, 3.18, 19.112], [4.072, 1.761, 21.184], [4.11, 0.711, 17.684], [5.828, 0.353, 21.669], [11.078, 8.265, 22.757], [2.325, 0.35, 21.657], [11.066, 1.765, 21.178], [2.312, 8.354, 19.293], [5.885, 0.006, 15.669], [9.413, 5.886, 19.553], [9.326, 1.723, 23.141], [5.828, 5.601, 21.668], [6.798, 6.108, 14.92], [4.079, 8.264, 22.762], [7.588, 7.017, 21.183], [4.081, 7.01, 21.179], [4.08, 9.734, 21.371], [5.822, 4.162, 23.199], [5.839, 8.418, 19.246], [7.704, 0.826, 17.501], [2.327, 6.968, 23.127], [5.866, 0.608, 19.523], [2.281, 4.487, 18.007], [9.428, 4.714, 17.847], [9.337, 6.973, 23.14], [7.577, 4.489, 21.386], [7.717, 5.934, 17.652], [9.325, 0.357, 21.663], [2.327, 5.596, 21.661], [8.541, 5.113, 14.737], [5.82, 1.719, 23.145], [1.912, 4.322, 15.408], [5.833, 6.969, 23.138], [9.327, 4.167, 23.196], [11.076, 4.483, 21.375], [5.734, 5.906, 19.428], [7.583, 8.266, 22.767], [11.073, 3.013, 22.767], [2.328, 9.41, 23.182], [0.792, 10.157, 14.553], [3.825, 1.678, 15.578], [1.702, 6.672, 15.607], [7.235, 8.531, 14.887], [2.478, -0.177, 15.903], [7.571, 1.813, 15.209], [4.097, 8.687, 17.51], [3.781, 3.259, 17.409], [5.805, 4.718, 17.272], [5.003, 8.344, 12.798], [5.451, 4.631, 13.684], [9.334, 8.402, 19.063], [9.911, 6.319, 15.387], [8.197, 3.84, 16.399], [11.081, 3.397, 17.639], [1.593, 9.798, 11.7], [9.18, 5.606, 12.749], [2.443, 8.423, 14.101], [9.272, 3.275, 12.071], [5.97, 3.077, 18.784]]}, "notes_on_the_results": {"known_limit": "Where our DFT code holds a lanthanide's 4f shell in the core, it uses pslibrary's PAW files with an added f projector. That projector was set by agreement with VASP, so a repeat in VASP isn't wholly independent. "}, "run_times": ["melt and quench of 2 cells with the learned potential PET-MAD, 64 runs (164 atoms): 1,934 to 5,823 s each on 4 vCPUs (AMD EPYC, Intel Xeon).", "r²SCAN relaxation in VASP, 128 runs (164 atoms): 898 to 4,539 s each on 16 vCPUs (AMD EPYC, Intel Xeon).", "HSE06 single point in VASP, 4 runs (164 atoms): 1,324 to 2,390 s each on 16 vCPUs (AMD EPYC, Intel Xeon)."]}